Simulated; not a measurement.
{"formula": "Ti3Rh2IrGa3", "space_group": "P-62m", "property": "magnetic ground state among collinear orders", "method": {"name": "r²SCAN", "program": "dft", "known_error": "On metals with no moment on V to Ni or in an f shell in our tests, it told rightly whether a magnet has a net moment or is an antiferromagnet in 4 of 7, gave moments to 7 of 18 that have no magnetic order, and made weak magnets' moments several times too large. Its competing phases and elements may have used any of our builds. Put on one zero, their energies agreed within 0.13 meV per atom in nine of ten, but about one magnetic run in fifty ended in another state."}, "notes": ["The values leave out spin–orbit coupling."], "values": {"magnetic_order": "none", "kind_of_order_is_decided_in_this_method": true, "net_moment_μB_per_formula_unit": 0.0}, "structure": {"cell": {"a": 7.209, "c": 2.978}, "sites": [["Ti", "3f", 0.3777, 0, 0], ["Rh", "2d", "1/3", "2/3", 0.5], ["Ir", "1a", 0, 0, 0], ["Ga", "3g", 0.7084, 0, 0.5]], "relaxed_in": "r²SCAN", "starting_structure": "a calculated one from the Open Quantum Materials Database"}, "ground_state": {"method": "r²SCAN", "program": "dft", "energy_above_hull_meV_per_atom": 44}, "notes_on_the_results": {"notes": ["No lower state came from starting with parallel or opposed spins."]}}